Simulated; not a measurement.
{"formula": "Ti2Si", "space_group": "I4/mcm", "property": "phonon spectrum", "method": {"name": "harmonic phonons by finite displacements in r²SCAN", "program": "The DFT code for the forces and phonopy 4.13 for the interpolation, with our own scripts for the force constants and sums", "known_error": "In our tests on crystals that r²SCAN makes metals without moments, the entropy at 298 K was typically 2% from the measured one and at worst 13% too low (13 crystals), the highest optical frequency at Γ, without any longitudinal shift, typically 4% and at worst 14% (14), and the zone's boundary wasn't tested."}, "notes": ["The force constants are from frozen waves at 4 distinct wavevectors, on a superlattice that is at least 9 Å across.", "The electrons are smeared by 0.15 eV, which weakens any anomaly that comes from the Fermi surface.", "On a superlattice under 10 Å across the displacements may be off by 5% or more, since it has few of the long waves on which they rest.", "The sums over the modes are given whether or not the crystal survives to each temperature, and leave out anharmonicity, thermal expansion and the electrons' part.", "The k-points can move a metal's low modes far: in our tests a denser mesh raised one by half in one metal, and made a large imaginary one real in another.", "An instability that the Fermi surface causes between the calculated wavevectors could be missed, as could a weak one to a uniform strain.", "The Debye temperature is that of a Debye spectrum with the same mean frequency, and can lie far from the usual one, which rests on the sound waves.", "The dispersion's lines are in the reciprocal axes of the conventional cell, and run from Γ up to the wave that doubles the primitive cell. A point with * is interpolated, which is least sure for the lowest branches, and can make a real mode imaginary. On a superlattice under 10 Å across, a low mode with * can be off by half or more, as one was in our test of HfVGe.", "Wavevectors q are in the reciprocal axes of the conventional cell. After ≡ comes the shortest equivalent one."], "values": {"has_imaginary_modes": false, "highest_frequency_cm-1": 453, "optical_frequencies_at_gamma_cm-1": [167, 167, 189, 189, 225, 239, 261, 282, 294, 307, 366, 366, 398, 398, 453], "frequencies_at_zone_boundary_cm-1": {"q = (1/2, 1/2, 0)": [118, 160, 168, 179, 201, 203, 213, 233, 247, 264, 286, 290, 292, 336, 348, 363, 404, 444], "q = (1/2, 0, 1/2)": [167, 167, 182, 182, 213, 213, 240, 240, 257, 257, 270, 270, 369, 369, 379, 379, 402, 402], "q = (0, 0, 1) ≡ (1, 0, 0)": [176, 176, 195, 216, 216, 225, 232, 267, 270, 270, 272, 285, 290, 341, 341, 360, 360, 430]}, "dispersion_cm-1": {"(ζ, 0, 0)": {"ζ = 0": [0, 0, 0, 167, 167, 189, 189, 225, 239, 261, 282, 294, 307, 366, 366, 398, 398, 453], "ζ = 1/4*": [58, 87, 102, 169, 178, 194, 198, 216, 243, 264, 276, 291, 305, 362, 362, 395, 395, 450], "ζ = 1/2*": [113, 156, 183, 188, 194, 201, 207, 220, 249, 264, 273, 285, 296, 352, 353, 385, 385, 444], "ζ = 3/4*": [157, 188, 192, 195, 214, 216, 233, 246, 260, 268, 280, 281, 284, 343, 345, 370, 370, 435], "ζ = 1": [176, 176, 195, 216, 216, 225, 232, 267, 270, 270, 272, 285, 290, 341, 341, 360, 360, 430]}, "(ζ, ζ, 0)": {"ζ = 0": [0, 0, 0, 167, 167, 189, 189, 225, 239, 261, 282, 294, 307, 366, 366, 398, 398, 453], "ζ = 1/8*": [38, 62, 74, 169, 172, 188, 198, 220, 241, 262, 279, 292, 306, 362, 365, 394, 399, 451], "ζ = 1/4*": [74, 115, 139, 174, 183, 183, 210, 222, 246, 265, 270, 290, 302, 352, 364, 381, 401, 449], "ζ = 3/8*": [104, 149, 174, 180, 187, 195, 202, 243, 247, 265, 269, 290, 296, 341, 362, 363, 403, 446], "ζ = 1/2": [118, 160, 168, 179, 201, 203, 213, 233, 247, 264, 286, 290, 292, 336, 348, 363, 404, 444]}, "(0, 0, ζ)": {"ζ = 0": [0, 0, 0, 167, 167, 189, 189, 225, 239, 261, 282, 294, 307, 366, 366, 398, 398, 453], "ζ = 1/4*": [94, 94, 126, 177, 177, 200, 200, 233, 246, 262, 272, 295, 334, 369, 369, 396, 396, 442], "ζ = 1/2*": [165, 165, 184, 184, 195, 229, 229, 240, 252, 259, 262, 296, 364, 364, 385, 390, 390, 403], "ζ = 3/4*": [172, 172, 203, 217, 217, 237, 237, 252, 252, 260, 262, 293, 337, 347, 347, 375, 375, 420], "ζ = 1": [176, 176, 195, 216, 216, 225, 232, 267, 270, 270, 272, 285, 290, 341, 341, 360, 360, 430]}}, "density_of_states": {"bin_width_cm-1": 25, "percent_of_modes": [0, 0, 0, 1, 1, 2, 6, 14, 11, 12, 13, 6, 2, 3, 13, 9, 2, 3, 0]}, "mean_frequency_cm-1": 269, "mean_frequency_by_element_cm-1": {"Ti": 234, "Si": 340}, "debye_temperature_of_the_mean_frequency_K": 517, "widest_gap_cm-1": 0, "zero_point_energy_meV_per_atom": 50.1, "vibrational_free_energy_meV_per_atom": {"50 K": 50, "100 K": 49, "200 K": 40, "298 K": 22, "600 K": -74, "1000 K": -258}, "vibrational_entropy_J_per_K_mol_atoms": {"50 K": 0.5, "100 K": 4.0, "200 K": 13.6, "298 K": 21.6, "600 K": 37.7, "1000 K": 50.2}, "isochoric_heat_capacity_J_per_K_mol_atoms": {"50 K": 1.8, "100 K": 9.1, "200 K": 18.3, "298 K": 21.5, "600 K": 24.0, "1000 K": 24.6}, "isochoric_specific_heat_at_298_K_J_per_g_K": 0.521, "mean_on_site_force_constant_N_per_m": {"Ti": 166, "Si": 202}, "rms_displacement_along_one_axis_at_298_K_Å": {"Ti": 0.063, "Si": 0.062}, "rms_displacement_along_one_axis_at_0_K_Å": {"Ti": 0.041, "Si": 0.044}, "rms_displacement_by_axis_at_298_K_Å": {"Ti": {"c": 0.064, "perpendicular to c": 0.062}, "Si": {"c": 0.057, "perpendicular to c": 0.064}}}, "structure": {"cell": {"a": 6.134, "c": 4.919}, "sites": [["Ti", "8h", 0.1537, 0.6537, 0], ["Si", "4a", 0, 0, 0.25]], "relaxed_in": "r²SCAN", "starting_structure": "a calculated one, made by putting other elements into a structure from the Materials Project or the Crystallography Open Database and relaxing it with the learned potential PET-OMat"}, "ground_state": {"method": "r²SCAN", "program": "dft", "energy_above_hull_meV_per_atom": 0, "magnetic_order": "none"}, "notes_on_the_results": {"notes": ["The zone's boundary is listed only where a wave doubles the cell. The softest mode there has 63% of its kinetic energy on Ti and 37% on Si, and moves the atoms mostly perpendicular to c.", "The spectrum has no gap wider than 6 cm⁻¹."]}, "run_times": {"this_property": ["r²SCAN single point (6 atoms, 10×10×10 k-mesh): 9 s on 4 vCPUs (Intel Xeon 6975P-C).", "r²SCAN single point, 14 runs: from 9 s (6 atoms, 10×10×10 k-mesh) to 54 s (12 atoms, 500 k-points) on 16 vCPUs, summing to 5.5 min.", "phonopy, phonon spectrum and thermal properties from given force constants (6 atoms): 2 s on 4 vCPUs (AMD EPYC).", "phonopy, phonon density of states from given force constants (6 atoms): 1 s on 4 vCPUs (AMD EPYC).", "phonopy, phonon dispersion from given force constants (6 atoms): 1 s on 4 vCPUs (AMD EPYC).", "Together these used 89 vCPU-minutes."]}}